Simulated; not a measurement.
{"material": "Al0.67Sc0.33N with B on 16.7% of the cation sites, as a (0001) film at -3% biaxial strain", "series": ["Wurtzites with 8 B on cation sites, in a cell of 48 formula units, as a film at -3% strain: the host changes", "Al0.67Sc0.33N with n B on cation sites, in a cell of 48 formula units, as a film at -3% strain: the number n changes", "Al0.67Sc0.33N with 8 B on cation sites, in a cell of 48 formula units, as a film: the strain changes", "Al0.67Sc0.33N with 8 X on cation sites, in a cell of 48 formula units, as a film at -3% strain: the element X changes"], "method": "Plane-wave PAW DFT in our DFT code, with static nuclei, in a neutral periodic cell of 48 formula units, Al24Sc16B8N48. Structures were searched with the learned potential PET-MAD, which also proposed the steps, and relaxed on r²SCAN+rVV10's forces at the k-point (¼, ¼, ¼). Values in r²SCAN, PBEsol and LDA are each relaxed again in that functional, on its own lattice, and HSE06's are single points on the r²SCAN+rVV10 structures. Energies, gaps and charges are taken on four k-points that include Γ, after a search for lower electronic states, which also tries spin in the main method, and in the others if the gap is narrow. A gap is between the last filled and the first empty level there, a defect's included. The smooth cutoff is centred at 570 eV, or 510 eV in HSE06. The film is a bulk cell with no surfaces, whose plane is held at this strain from the same composition's stress-free wurtzite phase (positive is tensile). Its height is free. The cations are in one fixed quasi-random arrangement. Coordinations are Hoppe's effective ones, with their weighted bond lengths. The layered structure is the wurtzite's own cell, relaxed with each column's mean buckling held at zero, so it needn't be a minimum. Two cells' levels are lined up by the mean electrostatic potential at their N atoms. There is no vibrational, surface or interface energy.", "known_errors": ["The checks against measurements give mean differences, for r²SCAN+rVV10 unless another method is named. Our marks were set beforehand. A value's is in brackets, and changes between compositions or stresses have to be within 50% of their size, with 80% going the right way.", "The lattice constant a, against AlScN and GaScN films: 0.8% off on 13 values (mark 1%); the changes are 31% off; 9 of 9 go the right way. This met our marks.", "The ratio c/a, against AlScN, AlBN, GaScN and ZnMgO films: 0.9% off on 20 values (mark 1.5%); the changes are 33% off; 12 of 12 go the right way. This met our marks.", "The HSE06 gap, against AlScN, AlBN, AlYN and ZnMgO films: 12% off on 13 values (mark 10%); the changes are 39% off; 7 of 8 go the right way. This missed our marks.", "The dopant's share past which rock salt is lower than wurtzite, against where it first appears in films: 33% off on 4 values (mark 25%). This missed our marks. It's 49% against 35 to 40% in AlScN, 37% against 58% in ZnMgO, and 19% against 30% in AlCrN.", "Other dopants weren't checked, nor the effects of vacancies or strain.", "VASP's r²SCAN+rVV10 differs by 1% on 7 energies (of 339 meV per formula unit on average).", "In undoped crystals, on 33 energies (of 350 meV per formula unit on average), the differences from the RPA are 3% for r²SCAN+rVV10, 5% for r²SCAN, 9% for PBEsol, 6% for LDA and 4% for HSE06.", "A doped cell's stress-free phases are searched twice, the second time harder. So a lower form may remain.", "Another quasi-random arrangement of the dopants changed 36 energies between phases by 5% on average, and 27 meV per formula unit at most."], "energy_over_the_wurtzite_phase_meV_per_formula_unit": {"layered hexagonal (held flat)": {"r²SCAN+rVV10": 253.4, "r²SCAN": 251.6, "PBEsol": 239.9, "LDA": 245.5, "HSE06": 252.2, "methods_agree_on_the_sign": "yes"}}, "lowest_of_these": {"r²SCAN+rVV10": "wurtzite", "r²SCAN": "wurtzite", "PBEsol": "wurtzite", "LDA": "wurtzite", "HSE06": "wurtzite"}, "changes": {"from": "Al0.67Sc0.33N with B on 16.7% of the cation sites, as a (0001) film at 0% biaxial strain", "the layered hexagonal (held flat) phase's energy over the wurtzite phase's, in meV per formula unit": {"r²SCAN+rVV10": 46.6, "r²SCAN": 43.1, "PBEsol": 47.3, "LDA": 64.3, "HSE06": 42.5, "methods_agree_on_the_sign": "yes"}, "the wurtzite phase's gap, in eV": {"r²SCAN+rVV10": 0.08, "r²SCAN": 0.1, "PBEsol": 0.04, "LDA": 0.03, "HSE06": 0.06, "methods_agree_on_the_sign": "too close to tell"}, "the wurtzite phase's last filled and first empty levels, in eV": {"HSE06": [0.05, 0.11]}}, "phases": {"wurtzite": {"search": "PET-MAD relaxed 1 start, of which 0 kept this phase, and r²SCAN+rVV10 refined 1.", "r²SCAN+rVV10": {"a_A": 3.122, "c_A": 5.002, "c_over_a": 1.602, "mean_u": 0.3963, "least_and_most_buckling_of_a_column_A": [-0.14, 0.81], "volume_per_cation_site_A3": 21.1, "by_element": {"Al": {"coordination": 4.0, "bond_A": 1.879, "bader_charge_e": 2.5}, "Sc": {"coordination": 4.0, "bond_A": 2.064, "bader_charge_e": 1.87}, "B": {"coordination": 3.3, "bond_A": 1.544, "bader_charge_e": 2.23}, "N": {"coordination": 2.9, "bond_A": 1.777, "bader_charge_e": -2.24}}, "mean_stress_in_the_plane_GPa": -9.3}, "r²SCAN": {"a_A": 3.124, "c_A": 5.016}, "PBEsol": {"a_A": 3.126, "c_A": 4.991}, "LDA": {"a_A": 3.103, "c_A": 4.941}, "gap_eV": {"r²SCAN+rVV10": 2.61, "r²SCAN": 2.61, "PBEsol": 2.26, "LDA": 2.23, "HSE06": 3.45}}, "layered hexagonal (held flat)": {"r²SCAN+rVV10": {"a_A": 3.122, "c_A": 5.024, "c_over_a": 1.609, "mean_u": 0.5, "least_and_most_buckling_of_a_column_A": [0.0, 0.0], "volume_per_cation_site_A3": 21.2, "by_element": {"Al": {"coordination": 3.5, "bond_A": 1.84, "bader_charge_e": 2.49}, "Sc": {"coordination": 4.0, "bond_A": 2.052, "bader_charge_e": 1.87}, "B": {"coordination": 2.9, "bond_A": 1.488, "bader_charge_e": 2.25}, "N": {"coordination": 2.5, "bond_A": 1.722, "bader_charge_e": -2.25}}, "mean_stress_in_the_plane_GPa": -15.0}, "r²SCAN": {"a_A": 3.124, "c_A": 5.065}, "PBEsol": {"a_A": 3.126, "c_A": 4.97}, "LDA": {"a_A": 3.103, "c_A": 4.902}, "gap_eV": {"r²SCAN+rVV10": 2.75, "r²SCAN": 2.78, "PBEsol": 2.3, "LDA": 2.24, "HSE06": 3.57}, "last_filled_and_first_empty_levels'_shifts_from_the_wurtzite_phase_eV": {"HSE06": [-0.06, 0.05]}}}, "r²SCAN+rVV10_structure_of_the_wurtzite_phase": {"cell_A": [[9.365, 0.0, 0.0], [0.0, 10.813, 0.0], [0.0, 0.0, 10.003]], "fractional_positions": {"Al": "0.9997 0.0135 0.9984; 0.1714 0.2456 0.0097; 0.0049 0.1682 0.2592; 0.9960 0.0197 0.5112; 0.9894 0.1890 0.7533; 0.1578 0.9268 0.2574; 0.9848 0.4881 0.5224; 0.9939 0.6640 0.7226; 0.1636 0.9254 0.7540; 0.3371 0.1666 0.2758; 0.5188 0.4125 0.2528; 0.5142 0.2457 0.5022; 0.3460 0.5039 0.0249; 0.5131 0.7392 0.9945; 0.5269 0.9184 0.2670; 0.5287 0.7496 0.5197; 0.5169 0.9051 0.7436; 0.8258 0.2511 0.9994; 0.6769 0.1625 0.2662; 0.8271 0.2531 0.5121; 0.6681 0.1624 0.7463; 0.8460 0.9250 0.2737; 0.6790 0.4963 0.5181; 0.8386 0.9166 0.7332", "Sc": "0.1568 0.4220 0.2216; 0.0016 0.4851 0.9347; 0.1522 0.7518 0.0087; 0.1388 0.7531 0.4839; 0.3443 0.9995 0.0018; 0.4998 0.2542 0.0024; 0.3467 0.9895 0.4884; 0.3193 0.1716 0.7143; 0.4966 0.4264 0.7513; 0.3484 0.6868 0.2502; 0.3300 0.4905 0.4741; 0.3211 0.6644 0.7486; 0.6798 0.9933 0.0035; 0.8386 0.4250 0.2442; 0.8308 0.7430 0.9845; 0.6978 0.6664 0.2607", "B": "0.1116 0.2786 0.5103; 0.1576 0.4176 0.6945; 0.9972 0.6848 0.2115; 0.6855 0.9959 0.5088; 0.7802 0.4027 0.7741; 0.6557 0.4987 0.9909; 0.8149 0.6975 0.5537; 0.6698 0.6532 0.7655", "N": "0.9998 0.0084 0.1903; 0.1746 0.2294 0.1964; 0.0063 0.1874 0.4537; 0.1341 0.4000 0.4407; 0.0041 0.0214 0.6970; 0.1340 0.2807 0.6608; 0.9992 0.1847 0.9401; 0.1853 0.4134 0.0025; 0.9886 0.5520 0.1875; 0.1387 0.7513 0.2267; 0.9559 0.6551 0.5182; 0.1436 0.9332 0.4397; 0.0275 0.4883 0.7138; 0.1513 0.7658 0.6947; 0.0009 0.6646 0.9105; 0.1597 0.9290 0.9428; 0.3454 0.9902 0.2258; 0.5072 0.2437 0.2125; 0.3412 0.1750 0.4632; 0.5270 0.4126 0.4450; 0.3432 0.9806 0.6971; 0.5125 0.2509 0.6910; 0.3232 0.1727 0.9260; 0.5100 0.4367 0.9565; 0.3528 0.5011 0.2238; 0.5345 0.7641 0.1822; 0.3520 0.6847 0.4588; 0.5518 0.9136 0.4563; 0.2977 0.4775 0.6844; 0.5307 0.7237 0.7071; 0.3384 0.6651 0.9678; 0.5139 0.8977 0.9283; 0.6819 0.0024 0.2070; 0.8392 0.2437 0.1879; 0.6764 0.1519 0.4567; 0.8290 0.4124 0.4501; 0.6744 0.0001 0.6744; 0.8192 0.2762 0.7051; 0.6732 0.1647 0.9319; 0.7864 0.4122 0.9242; 0.6638 0.4998 0.1555; 0.8703 0.7646 0.1960; 0.6907 0.6626 0.4710; 0.8287 0.9460 0.4595; 0.6972 0.5040 0.7047; 0.8051 0.7352 0.7015; 0.6594 0.6359 0.9232; 0.8542 0.9206 0.9211"}}, "run_times": ["one phase's search with PET-MAD, and its r²SCAN+rVV10 relaxations in our DFT code, 2 runs (96 atoms): 191 to 359 s each on 8 vCPUs (AMD EPYC).", "one phase's r²SCAN+rVV10 relaxations in our DFT code as a clamped film, with starts and steps from PET-MAD (96 atoms): 118 s on 8 vCPUs (AMD EPYC).", "one route's r²SCAN+rVV10 relaxations and elastic bands in our DFT code, with starts and steps from PET-MAD (96 atoms): 1,199 s on 8 vCPUs (Intel Xeon).", "r²SCAN+rVV10 single points in our DFT code, with a search for lower electronic states and Bader charges (96 atoms): 836 s on 8 vCPUs (Intel Xeon).", "the phases, bands and saddle relaxed again in r²SCAN, in our DFT code, with steps from PET-MAD (96 atoms): 471 s on 8 vCPUs (AMD EPYC).", "r²SCAN single points in our DFT code, with a search for lower electronic states (96 atoms): 186 s on 8 vCPUs (AMD EPYC).", "the phases, bands and saddle relaxed again in PBEsol, in our DFT code, with steps from PET-MAD (96 atoms): 540 s on 8 vCPUs (Intel Xeon).", "PBEsol single points in our DFT code, with a search for lower electronic states (96 atoms): 41 s on 8 vCPUs (AMD EPYC).", "the phases, bands and saddle relaxed again in LDA, in our DFT code, with steps from PET-MAD (96 atoms): 621 s on 8 vCPUs (Intel Xeon).", "LDA single points in our DFT code, with a search for lower electronic states (96 atoms): 61 s on 8 vCPUs (Intel Xeon).", "HSE06 single points in our DFT code, with a search for lower electronic states (96 atoms): 867 s on 16 vCPUs (Intel Xeon)."]}